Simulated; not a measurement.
{"film": "amorphous In–Ga–Zn oxide (In:Ga:Zn = 1:2:1)", "defect": "one N in place of an O", "series": "N atoms in place of O in amorphous In–Ga–Zn oxide (In:Ga:Zn = 1:2:1), from site to site", "method": "Plane-wave PAW DFT in our DFT code, at the one k-point (¼, ¼, ¼) and at the film's own fixed lattice. r²SCAN found the structures, with the middle of a smooth cutoff at 330 eV in the searches and then at 540 eV. HSE06, DD-PBE0 and HISS are single points at those structures, at 510 eV. DD-PBE0 has 1/ε∞ = 0.287 of exact exchange, by the film's calculated ε∞, and HISS is a double range-separated hybrid. An even number of electrons was relaxed without spin, and then tested for a lower magnetic state in r²SCAN, but not in the hybrids. \"HSE06, relaxed\" is no single point, but has each structure converged again in HSE06. At each charge DFT relaxed starting structures about the site. Where a first round of those gave a form of the wanted sort, with an even number of electrons, a learned potential proposed more. The lowest form of that sort was taken, which needn't be the lowest in the cell. Where hops were searched, it then settled, step by step, into any lower minimum that it reaches with its charge kept, either over less than 0.2 eV or, if that minimum is no hop away, by a way no higher than its lowest hop. The film wasn't annealed about it. At −1 it's the ion N³⁻ at the chosen O's site, or within 2.5 Å of it. At 0 that N has one hole, and at +1 it's bonded to a neighbouring O, wherever the two then lie. A lone N with two holes, or one that is bonded to several O, wasn't searched. A single hole counts as trapped if two atoms have at least 0.45 of its spin in r²SCAN, by Hirshfeld's moments. r²SCAN tends to spread a hole, and to distort the film too little about it. It may find none where a hybrid would, and the hybrids' single points may bind one too weakly. That, or a missed form, would make the correlation energy U too low. A formation energy has the Fermi level at the same method's conduction edge, counts N from ½N₂ and O from ½O₂ at rest, and has Kumagai and Oba's correction for a charge's images. A level (q/q′) is the Fermi level at which those charges' lowest forms tie. Unless they say otherwise, levels are counted from the same method's conduction edge in the perfect cell, with its atoms at rest, so a positive one is in the band. The valence edge is that cell's highest filled level, and a level under it means that the holes would rather be in the band. Two charges' forms may lie at different places, and what is calculated from both then includes the energy of that move. The edges are from a 2×2×2 mesh through Γ. Electrons that spread over more than a quarter of the atoms are the band's, and give no value. Atoms' charges and spins, lengths and harmonic wavenumbers are r²SCAN's, the last with all but the defect's own atoms held. A free energy adds the ideal gases, those atoms' modes and an O₂'s spin states, less the chosen O's three modes for each O of the film that those atoms include or replace, and no other change in the film's vibrations or edges. To see whether the glass itself had relaxed, each of r²SCAN's forms was undone and relaxed, which can miss a gain. A form one hop away wasn't, and may include one. It's the end of a hop that was recorded, and others may end lower. In, Ga and Zn count as bonded to O, F or N within 2.65, 2.35 and 2.5 Å, and to Cl within 0.35 more. Two anions are bonded within 2.1 Å, or 2.3 with Cl. A metal's count of O leaves out an added O₂. Its bond to O is broken or made if it passes that length by 0.15 Å on both sides. Coordinates are in Å from the middle of the defect's anions, or from the O that has most of a lone hole, as are a form's distances to the chosen site and to other forms. The film's change leaves out any atom that is added or taken out, with its bonds.", "film's_making": "The film is modelled by 8 cubic, periodic and stoichiometric cells of 171 atoms, with no surface and no hydrogen of their own. A learned potential cooled each from a melt, at 10 K/ps from 1,900 to 700 K, at no pressure. r²SCAN relaxed the cells to zero pressure, though a cube keeps a shear stress of about 1 GPa, and aged them: it put a vacancy (neutral, and +2) or a proton at each O, or a hydride beside each metal atom, relaxed, undid that and relaxed again, and kept any form that was over 0.04 eV lower with no O–O or metal–metal bond. A wider search can still find lower ones. A sputtered or ALD film isn't made so, and its structure may differ.", "known_errors": "At 30 sites of ten such defects in three compositions, r²SCAN's search was repeated with up to twice the starts and other random shakes. Of their 55 forms, 51 kept their energy within 0.05 eV. The other four differed by 0.3 to 0.5 eV (20 to 35% of r²SCAN's mean gap), two each way, so a search can miss a lower form. In cells four times as large, relaxed again in r²SCAN at the lower cutoff and with no new search, 55 formation energies moved by 0.13 eV, and 39 levels by 0.12 (root mean squares; both about 9% of that gap). Those of charged added O, of two holes and of two trapped electrons moved by up to 0.5. At the same structures, 16 r²SCAN levels differed in VASP by 0.04 eV, and 47 formation energies by 0.08 (root mean squares; 3 and 6% of that gap). From each method's conduction edge, 27 two-electron levels of added O, and of N, F or Cl in an O's place, lay on average 0.60 eV higher in r²SCAN than in the RPA with G₀W₀'s edge, and 0.42 higher in HSE06 (20 and 14% of G₀W₀'s gap). DD-PBE0's and HISS's differed from the RPA's by 2 and 4% of it (root mean squares).", "lab_check": "No energy or level of this defect in an amorphous film was compared with a measurement, so those and their trends with composition are unchecked. In crystals, the enthalpies of making Zn₃N₂, GaN and InN from their metals' oxides and N₂, with O₂ given off, were compared with measured ones, at 298 K and with r²SCAN's harmonic modes. HSE06's were 8% too low (0.39 eV for each N; a root mean square), which misses our bar of 0.2 eV, DD-PBE0's 8%, r²SCAN's 6% and HISS's 3%. HSE06's changes between metals were off by 22% of the measured changes, within our bar of 50%. In crystalline ZnO, the (0/−1) level's depth under the conduction edge was compared with a measured optical threshold. HSE06's was 45% too shallow (0.95 eV), which misses our bar of 0.3 eV, r²SCAN's 72%, DD-PBE0's 30% and HISS's 27%, though a threshold can overstate a level's depth. There HSE06 puts most of the neutral form's hole on N, as is observed. The level's change between oxides is unchecked. HSE06's gap of amorphous InGaZnO₄ is 21% under measured ones, and DD-PBE0's and HISS's are 8 to 9% over.", "cell": {"atoms": "In18 Ga36 Zn18 O99", "side_Å": 12.81, "film's_density_g/cm³": 5.66}, "site": "cell 7, site 159 (Ga2Zn), an O that was chosen at random, apart from its cell's others", "that_O_in_the_perfect_film": {"its_metals_(and_how_many_O_each_has)": "Ga at 1.84 Å (5 O), Ga at 1.87 Å (4 O), Zn at 2.33 Å (6 O)", "Bader_charge_e": -1.3, "electron's_potential_energy_over_the_mean_at_O_eV": 0.44, "atoms_within_3.5_Å_of_it_xyz": "O 0.00 0.00 0.00; Ga -1.55 -0.75 -0.65; Ga 0.65 1.22 -1.26; Zn 0.36 -1.66 1.60; O -0.41 2.64 -0.71; O -0.70 -1.89 -2.03; O -0.66 -0.41 2.76; Ga -0.11 2.66 1.12; O -2.87 -0.13 0.57; O -1.28 -2.60 0.40; O 2.18 -1.44 -1.39; O 2.38 1.65 -0.91; O -2.25 0.24 -2.14; Ga -2.19 0.43 2.17; O 1.61 2.23 1.74; O 0.66 0.81 -3.14; O -1.65 2.21 2.07; Zn 1.15 -1.28 -2.99"}, "cell's_gap_eV": {"r²SCAN": 1.63, "HSE06": 2.77, "DD-PBE0": 3.84, "HISS": 3.74, "HSE06, relaxed": 2.82}, "calculated_static_permittivity_in_the_correction": 12.2, "charges": [{"charge": "+1", "starting_structures": "33", "it_is": "N bonded to an O", "bonds": ["O–N at 1.493 Å"], "its_anions": [{"atom": "O", "its_metals_(and_how_many_O_each_has)": "In at 2.17 Å (6 O)", "Bader_charge_e": -0.82}, {"atom": "N", "its_metals_(and_how_many_O_each_has)": "Ga at 1.89 Å (3 O), Ga at 1.96 Å (3 O), Ga at 1.98 Å (3 O)", "Bader_charge_e": -0.97}], "from_the_chosen_site_Å": 2.33, "film's_change": {"furthest_move": "O by 0.91 Å", "move_over_0.5_Å": "1 O, 2 Ga and 1 Zn", "bonds_broken": "2 Ga–O and 1 Zn–O", "bonds_made": "1 Ga–O and 1 Zn–O"}, "atoms_within_3.5_Å_xyz": "O -0.47 0.55 -0.18; N 0.47 -0.55 0.18; Ga 0.82 0.31 1.90; Ga 1.85 -0.40 -1.10; Ga -0.62 -2.17 -0.16; In -0.09 2.07 -1.68; O -1.49 -1.69 -1.69; O -0.76 0.02 2.86; O 1.89 1.16 -2.20; O -1.92 -2.18 1.18; O 0.93 2.17 2.11; O 1.58 -1.30 -2.75; Zn -0.40 -1.01 -3.31; O 3.44 -0.47 -0.33; O -1.54 3.10 -0.48", "its_own_atoms'_wavenumbers_cm⁻¹": [838, 682, 619, 374, 274, 178], "formation_energy_eV": {"r²SCAN": 5.44, "HSE06": 5.57, "DD-PBE0": 6.07, "HISS": 6.23, "HSE06, relaxed": 5.58}, "of_which_the_images'_correction_in_r²SCAN_eV": 0.12, "to_add_for_a_free_energy_eV": {"against": "1 bar of N₂ and 0.2 bar of O₂", "100 °C": -0.07}}, {"charge": "0", "starting_structures": "7, of which 1 shared their charge with a band, or had no bond to hold it", "its_anions": [{"atom": "N", "its_metals_(and_how_many_O_each_has)": "Ga at 1.92 Å (4 O), Ga at 1.94 Å (3 O), Zn at 2.09 Å (5 O)", "Bader_charge_e": -1.15, "spin": 0.78}], "atoms_with_at_least_0.1_of_the_hole's_spin": [{"atom": "N", "its_metals_(and_how_many_O_each_has)": "Ga at 1.92 Å (4 O), Ga at 1.94 Å (3 O), Zn at 2.09 Å (5 O)", "Bader_charge_e": -1.15, "spin": 0.78, "is_the_defect's_own_atom": true}], "from_the_chosen_site_Å": 0.23, "film's_change": {"furthest_move": "Zn by 0.55 Å", "move_over_0.5_Å": "1 Zn", "bonds_broken": "1 Zn–O", "bonds_made": "1 Zn–O"}, "atoms_within_3.5_Å_xyz": "N 0.00 0.00 0.00; Ga -1.69 -0.65 -0.63; Ga 0.54 1.39 -1.25; Zn 0.34 -1.34 1.58; O 2.02 -1.26 -1.39; O -0.83 -1.75 -2.04; O -0.56 2.77 -0.70; O -0.83 -0.20 2.79; O -1.49 -2.50 0.36; O -3.01 0.05 0.58; O 2.27 1.86 -0.92; Ga -0.28 2.90 1.13; O -2.39 0.37 -2.12; Ga -2.37 0.61 2.20; O 0.52 0.98 -3.14; O 1.43 2.46 1.74; Zn 1.00 -1.12 -3.00; O 1.65 -2.85 0.97", "formation_energy_eV": {"r²SCAN": 4.35, "HSE06": 4.43, "DD-PBE0": 4.44, "HISS": 4.53, "HSE06, relaxed": 4.43}}, {"charge": "−1", "starting_structures": "23", "it_is": "a nitride ion", "its_anions": [{"atom": "N", "its_metals_(and_how_many_O_each_has)": "Ga at 1.90 Å (4 O), Ga at 1.93 Å (3 O), Zn at 2.02 Å (3 O), Ga at 2.20 Å (4 O)", "Bader_charge_e": -1.57}], "from_the_chosen_site_Å": 0.34, "film's_change": {"furthest_move": "Zn by 0.62 Å", "move_over_0.5_Å": "2 Zn", "bonds_broken": "3 Zn–O", "bonds_made": "1 Zn–O"}, "atoms_within_3.5_Å_xyz": "N 0.00 0.00 0.00; Ga -1.49 -0.89 -0.77; Ga 0.66 1.01 -1.51; Zn 0.60 -1.44 1.28; Ga -0.14 2.03 0.84; O -0.40 2.45 -1.00; O -0.80 -0.77 2.67; O 1.66 1.90 1.53; O -2.96 -0.40 0.39; Ga -2.29 0.10 2.02; O 2.41 1.47 -1.22; O -0.69 -2.06 -2.22; O -1.70 1.87 1.89; O -1.40 -2.84 0.14; O 2.15 -1.69 -1.62; O -2.28 0.00 -2.31", "its_own_atoms'_wavenumbers_cm⁻¹": [658, 593, 407], "highest_filled_Kohn–Sham_level,_where_it's_over_the_valence_edge_and_lies_at_the_defect,_from_the_conduction_edge_eV": {"r²SCAN": -1.23, "HSE06": -2.15, "DD-PBE0": -3.17, "HISS": -2.98, "HSE06, relaxed": -2.19}, "formation_energy_eV": {"r²SCAN": 3.96, "HSE06": 3.77, "DD-PBE0": 3.38, "HISS": 3.69, "HSE06, relaxed": 3.73}, "of_which_the_images'_correction_in_r²SCAN_eV": 0.1, "to_add_for_a_free_energy_eV": {"against": "1 bar of N₂ and 0.2 bar of O₂", "100 °C": -0.05}}], "between_the_charges'_forms_in_r²SCAN_Å": {"+1 and 0": 2.6, "+1 and −1": 2.2, "0 and −1": 0.5}, "levels_from_the_conduction_edge_eV": {"(+1/−1)": {"r²SCAN": -0.74, "HSE06": -0.9, "DD-PBE0": -1.34, "HISS": -1.27, "HSE06, relaxed": -0.93}, "(+1/0)": {"r²SCAN": -1.09, "HSE06": -1.14, "DD-PBE0": -1.63, "HISS": -1.71, "HSE06, relaxed": -1.15}, "(0/−1)": {"r²SCAN": -0.39, "HSE06": -0.66, "DD-PBE0": -1.06, "HISS": -0.84, "HSE06, relaxed": -0.7}}, "those_levels_over_the_valence_edge_eV": {"(+1/−1)": {"r²SCAN": 0.89, "HSE06": 1.87, "DD-PBE0": 2.5, "HISS": 2.47, "HSE06, relaxed": 1.9}, "(+1/0)": {"r²SCAN": 0.53, "HSE06": 1.63, "DD-PBE0": 2.21, "HISS": 2.04, "HSE06, relaxed": 1.67}, "(0/−1)": {"r²SCAN": 1.24, "HSE06": 2.11, "DD-PBE0": 2.78, "HISS": 2.9, "HSE06, relaxed": 2.12}}, "correlation_energy_U,_the_second_electron's_level_less_the_first's_eV": {"r²SCAN": 0.71, "HSE06": 0.47, "DD-PBE0": 0.57, "HISS": 0.87, "HSE06, relaxed": 0.46}, "stablest_of_these_charges_at_the_conduction_edge,_before_any_hop": {"r²SCAN": "−1", "HSE06": "−1", "DD-PBE0": "−1", "HISS": "−1", "HSE06, relaxed": "−1"}, "those_methods_agree_on_it": true, "formation_energy_of_this_site's_bare_vacancy,_before_any_settling_elsewhere,_by_charge_eV": {"+2": {"r²SCAN": 3.32, "HSE06": 3.51, "DD-PBE0": 4.45, "HISS": 4.59, "HSE06, relaxed": 3.56}, "0": {"r²SCAN": 3.59, "HSE06": 3.38, "DD-PBE0": 3.43, "HISS": 3.66, "HSE06, relaxed": 3.37}}, "energy_of_filling_it_from_½N₂,_with_electrons_at_the_conduction_edge_eV": {"from charge 0 to −1": {"r²SCAN": 0.37, "HSE06": 0.39, "DD-PBE0": -0.04, "HISS": 0.04, "HSE06, relaxed": 0.36}, "from charge +2 to −1": {"r²SCAN": 0.65, "HSE06": 0.26, "DD-PBE0": -1.07, "HISS": -0.9, "HSE06, relaxed": 0.17}}, "note_on_the_runs": "A run of rough relaxations has up to four, with the time of all and the steps of the longest.", "run_times": ["rough r²SCAN relaxations of a search, in our DFT code, 32 runs (171 atoms): 75 to 1,264 s each on 4 vCPUs (AMD EPYC, Intel Xeon).", "relaxations with a learned potential, and not DFT, 2 runs (171 atoms): 7 to 8 s each on one shared H100.", "r²SCAN relaxation and single point, in our DFT code, 6 runs (171 atoms): 163 to 1,171 s each on 8 vCPUs (AMD EPYC, Intel Xeon).", "single points in HSE06, DD-PBE0, HISS, with the search for lower states, in our DFT code, 3 runs (171 atoms): 45 to 97 s each on one H100.", "HSE06 relaxation and single point, in our DFT code, 3 runs (171 atoms): 25 to 53 s each on one H100.", "r²SCAN force constants by finite differences, in our DFT code, 3 runs (171 atoms): 185 to 357 s each on 8 vCPUs (AMD EPYC).", "the molecule N₂ in each method, with its modes, in our DFT code (2 atoms): 206 s on 8 vCPUs (AMD EPYC).", "the molecule O₂ in each method, in our DFT code (2 atoms): 88 s on one H200.", "rough r²SCAN relaxations of a search, in our DFT code (171 atoms): 40 s on 8 vCPUs (AMD EPYC).", "r²SCAN relaxation and single point, in our DFT code (171 atoms): 12 s on one H200.", "single points in HSE06, DD-PBE0, HISS, with the search for lower states, in our DFT code (171 atoms): 53 s on one H200.", "HSE06 relaxation and single point, in our DFT code (171 atoms): 22 s on one H200.", "single points in r²SCAN, HSE06, DD-PBE0, HISS, with the search for lower states, in our DFT code (171 atoms): 122 s on one H200.", "single points in HSE06, with the search for lower states, in our DFT code (171 atoms): 40 s on one H200."]}